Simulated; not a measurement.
{"formula": "La2NiC4", "space_group": "Ibam", "property": "Bader charges", "method": {"name": "r²SCAN, with Bader's analysis of the density", "program": "our DFT code", "known_error": "In our tests on over 100 crystals, our DFT code's and VASP's mean charges of an element differed by 0.01 e in the median, and by about 0.3 e at most, in perchlorates, where our DFT code's match a calculation with all the electrons."}, "notes": ["Sites are numbered by element in the order of the structure's list, and are given only where an element's atoms differ by 0.05 e or more.", "A Bader charge is not an oxidation state: in a salt it's usually smaller, and in an alloy it also counts how the atoms share the space.", "Our own script averages the atoms' charges, and gives any maximum of the density on a bond between two like atoms of a non-metal or metalloid to those atoms.", "Electrons between the atoms, as in an electride, count as an atom's unless the density has a maximum there."], "values": {"mean_charges_e": {"La": 1.71, "Ni": 0.35, "C": -0.95}, "charges_of_unlike_sites_e": {"C1": -1.02, "C2": -0.87}, "mean_basin_volumes_Å3": {"La": 20.7, "Ni": 12.3, "C": 13.3}}, "structure": {"cell": {"a": 7.441, "b": 10.733, "c": 5.349}, "sites": [["La", "8j", 0.1799, 0.3572, 0], ["Ni", "4a", 0, 0, 0.25], ["C", "8j", 0.1643, 0.619, 0], ["C", "8j", 0.1657, 0.0812, 0]], "relaxed_in": "r²SCAN", "starting_structure": "a calculated one from the Alexandria database"}, "ground_state": {"method": "r²SCAN", "program": "our DFT code", "energy_above_hull_meV_per_atom": 68, "magnetic_order": "none"}, "run_times": {"this_property": ["Our DFT code, r²SCAN single point with Bader charges (14 atoms, 540 k-points): 16 s on 16 vCPUs (AMD EPYC)."]}}